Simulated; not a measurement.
{"formula": "FrRa2Cr2F11", "space_group": "I4/mmm", "property": "effective masses", "method": {"name": "r²SCAN+U without spin–orbit coupling or phonons, as the bare bands' conductivity masses, averaged over each edge's carriers at 300 K", "program": "The DFT code and BoltzTraP2 26.3.1"}, "notes": ["A carrier's mass is the harmonic mean over directions.", "The distance to the next band is the least at one k-point, among the states within 0.1 eV of the edge.", "The moments are held in their order, which a real crystal may have lost at 300 K. Another order, even of nearly the same energy, can halve or double a heavy mass.", "Values are capped at 50 mₑ. A heavier mass is only rough, and the interpolation's noise can make it far too light.", "These masses can depend strongly on the U, and with the same U two codes differed by a quarter in one of our tests. Real carriers in such a crystal may hop as small polarons, which are left out.", "Coordinates of k are in the reciprocal axes of the conventional cell.", "The remaining notes are on the crystal's structure and ground state.", "Nearly all the compounds of Fr and Ra from which the hull is built are copies of like elements' compounds, so a missing competing phase is likelier than usual.", "In our tests on five chlorides and bromides, the gap in r²SCAN with a U was up to 1.5 eV too narrow. We have tested no fluoride, whose gap may be several eV too narrow.", "r²SCAN+U can choose the wrong magnetic order, or give one to a crystal that really has none."], "caution": "Some of these results are doubtful; see the notes after them.", "values": {"electron_mass_mₑ": 5.9, "electron_masses_by_direction_mₑ": {"in the ab plane": 9.9, "along c": 3.2}, "electron_density_of_states_mass_mₑ": 4.7, "effective_density_of_conduction_states_at_300_K_per_cm3": 2.5e+20, "conduction_bottom_at": "zone-boundary point k = (0, 0, 1)", "distance_to_the_next_conduction_band_of_its_spin_eV": 0.22, "hole_mass_mₑ": "over 50", "hole_masses_by_direction_mₑ": {"in the ab plane": "over 50", "along c": "over 50"}, "hole_density_of_states_mass_mₑ": 33, "effective_density_of_valence_states_at_300_K_per_cm3": 4.9e+21, "valence_top_at": "zone-boundary point k = (0.5, 0.5, 0)", "distance_to_the_next_valence_band_of_its_spin_eV": 0.0}, "structure": {"cell": {"a": 6.178, "c": 15.324}, "sites": [["Fr", "2a", 0, 0, 0], ["Ra", "4d", 0, 0.5, 0.25], ["Cr", "4e", 0, 0, 0.3745], ["F", "2b", 0, 0, 0.5], ["F", "4e", 0, 0, 0.2498], ["F", "16m", 0.2185, 0.2185, 0.3671]], "relaxed_in": "r²SCAN+U (U = 1 eV on Cr)", "starting_structure": "a guess, made by putting other elements into another crystal's structure, with its cell estimated from like compounds, by learned potentials and a fit to DFT's volumes"}, "ground_state": {"method": "r²SCAN+U", "program": "dft", "energy_above_hull_meV_per_atom": 0, "magnetic_order": "antiferromagnetic"}, "notes_on_the_results": {"notes": ["Holes, whose edge lies at the zone-boundary point k = (0.5, 0.5, 0): 100 mₑ in the ab plane and 1100 along c, with a harmonic mean of 150. Their density-of-states mass, with all bands and valleys, is 33.5 mₑ. At the edge's own wavevector, the next band of its spin lies 0.07 eV lower. Among the states within 0.1 eV of the edge, that vertical distance falls to zero."], "on_the_method": {"known_error": "We have no test on magnets or on bands as narrow as its electrons' and holes', whose masses depend strongly on the functional and the U, and whose real carriers often hop as small polarons."}}, "run_times": {"this_property": ["r²SCAN+U single point with band energies, 4 runs (16 atoms, 147 k-points, spin-polarised): from 39 s (bands at 27 k-points) to 3.3 min (bands at 320 k-points) on 16 vCPUs (Intel Xeon), summing to 7.2 min.", "r²SCAN+U single point with band energies (16 atoms, 147 k-points, bands at 1 k-point, spin-polarised): 2.2 min on 4 vCPUs (AMD EPYC).", "BoltzTraP2, band interpolation and Boltzmann transport (16 atoms, 10 bands, 66 irreducible k-points): 4 s on 4 vCPUs (AMD EPYC).", "Together these used 2.1 vCPU-hours."]}}